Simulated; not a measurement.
{"formula": "La2Ir4AgGe3", "space_group": "P-4m2", "property": "orbital make-up of the electronic states", "method": {"name": "r²SCAN, with Löwdin's projections of the states", "program": "our DFT code", "known_error": "In our tests on 61 crystals, our DFT code and VASP agreed within 0.05 eV on a centre and 1 point on a share nine times in ten, but another choice of orbitals often changes a share by 10 to 60% of itself, and typically moves a centre by 0.1 eV, or by 0.3 for an early metal's d and 0.7 for a metal's p."}, "notes": ["Our DFT code projects the states on free atoms' orbitals, made orthogonal by Löwdin's method, and our own script averages over energy, so counts and shares are approximate.", "A shell's centre is the mean energy of the middle 80% of its filled states, over all its element's atoms, and its marks are the means around their 10% and 90% points. Its count includes its share of the bonds, so a formally empty shell has one too.", "Energies are from the Fermi level, and states are counted down to −12 eV, or −17 for La 5d, Ge 4s and Ge 4p. A shell may have gaps between its marks, so its centre is a mean and needn't be a level. Weight in a distant band can pull a mark far out, and the centre too.", "Densities of states are of both spins, and are converged to about 5%, except beside narrow peaks and in dips. Those at the Fermi level are averaged over about 0.1 eV, so beside a steep edge they take in its tail.", "The rest of the states lies in shells that aren't named, such as most elements' outer s, or in no orbital, as between the atoms. Most metals' empty p shells aren't projected on, so their neighbours' counts and shares take in part of that weight.", "The d shell of La is wide enough to take in part of the neighbours' states, so its weight in the filled states and at the Fermi level can be too high.", "The f shell of La is empty in the free atom, so its count is mixed in from other states, and its weight in the filled states and at the Fermi level depends much on the projection.", "These states are calculated without spin–orbit coupling, which would split Ir 5d."], "structure": {"cell": {"a": 4.228, "c": 10.66}, "sites": [["La", "2g", 0, 0.5, 0.2519], ["Ir", "1a", 0, 0, 0], ["Ir", "1b", 0.5, 0.5, 0], ["Ir", "2g", 0, 0.5, 0.6481], ["Ag", "1c", 0.5, 0.5, 0.5], ["Ge", "1d", 0, 0, 0.5], ["Ge", "2g", 0, 0.5, 0.8767]], "relaxed_in": "r²SCAN", "starting_structure": "a calculated one from the Alexandria database"}, "values": {"filled_shells": {"La 5d": {"electrons_per_atom": 2.1, "centre_eV": -3.0, "lower_mark_eV": -7.7, "upper_mark_eV": -0.6}, "La 4f": {"electrons_per_atom": 0.2, "centre_eV": -2.02, "lower_mark_eV": -4.9, "upper_mark_eV": -0.3}, "Ir 5d": {"electrons_per_atom": 8.1, "centre_eV": -2.81, "lower_mark_eV": -5.2, "upper_mark_eV": -1.2}, "Ag 4d": {"electrons_per_atom": 9.7, "centre_eV": -5.29, "lower_mark_eV": -6.0, "upper_mark_eV": -2.7}, "Ge 4s": {"electrons_per_atom": 1.4, "centre_eV": -9.46, "lower_mark_eV": -10.6, "upper_mark_eV": -3.9}, "Ge 4p": {"electrons_per_atom": 2.8, "centre_eV": -4.03, "lower_mark_eV": -6.2, "upper_mark_eV": -1.1}}, "states_at_the_fermi_level_per_eV_per_atom": 0.48, "mean_states_per_eV_per_atom_in_ranges_from_the_fermi_level": {"−1.5 to 0 eV": 0.56, "−0.3 to 0 eV": 0.43, "0 to 0.3 eV": 0.57, "0 to 1.5 eV": 0.56}, "shares_at_the_fermi_level_percent": {"Ir 5d": 36, "Ge 4p": 22, "La 5d": 21, "Ge 4s": 4, "La 4f": 4, "Ag 4d": 2, "the rest": 11}, "states_at_the_fermi_level_per_eV_per_atom_of_its_element": {"La 5d": 0.51, "La 4f": 0.084, "Ir 5d": 0.43, "Ag 4d": 0.094, "Ge 4s": 0.059, "Ge 4p": 0.35}}, "ground_state": {"method": "r²SCAN", "program": "our DFT code", "energy_above_hull_meV_per_atom": 88, "magnetic_order": "none"}, "notes_on_the_results": {"notes": ["Within 1.5 eV of the Fermi level the density of states, per eV and atom and averaged over about 0.1 eV, is highest (1.04) at the lower end of that range. Within 1.5 eV of the Fermi level it is lowest (0.28) at +0.60 eV."]}, "run_times": {"this_property": ["Our DFT code, r²SCAN single point with density of states (10 atoms, 324 k-points, 1,792-point k-mesh for the density of states): 81 s on 16 vCPUs (Intel Xeon)."]}}